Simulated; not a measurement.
{"subject": "A step of wet etching: the Si–N bond of SiF₃–NHSi(CH₃)₃, attacked in water by F⁻, with 3 further water molecules", "context": "The cluster is a free molecule that stands for one site of SiCN, with no lattice to hold it. The etchant is met in ammonium fluoride and buffered HF. Clusters and etchants are crossed systematically, so this needn't be a workable etch, and one step's rate isn't a film's etch rate.", "cluster_smiles": "C[Si](C)(C)[NH:2][Si:1](F)(F)F", "etchant_smiles": "[F-:3]", "numbered_atoms": "1 is the centre, 2 leaves it, and 3 or an atom like it attacks. Protons on N, O, S and halogens are free to move, so the names are of the starting forms.", "total_charge": -1, "method": {"search": "A learned potential (OrbMol-v2), with a correction for the solvent that we fitted to DFT, searched at random for the complexes, intermediates and saddles, with protons passing directly or by way of the other molecules. It kept only paths on which the named etchant breaks the named bond, though a water may bind the centre too, and which leave the cluster's other bonds whole. So an attack by another of the molecules, on another bond or on a capping group may be faster. Most of that search ran on a quicker network that we taught to copy the potential, which then refined the lowest. All structures are closed shells, so no path by way of radicals, or of the solid's own electrons and holes, was searched.", "structures_and_vibrations": "B3LYP-D4 in PySCF, in a C-PCM continuum of water with SMD's radii (but at least 2 Å for metals), then converged the lowest candidates, followed each saddle downhill to both its ends by relaxations in short steps, and gave the vibrations, by differences of its forces. Its basis is def2-SVP on H to F, and def2-TZVP on heavier atoms without the main groups' f functions, with diffuse functions on N, chalcogens and halogens. Every structure, vibration and energy here is from DFT or beyond. ", "energies": "Final energies are single points by PySCF, in the def2-TZVPD basis with density fitting, in SMD's continuum of water at 25 °C, with SMD18's radii for Br and I and at least 2 Å for each metal. Elements past Kr have def2's scalar-relativistic core potentials, and there is no other relativity, no spin–orbit coupling and no counterpoise correction. The second continuum is C-PCM, with 1.2 times the van der Waals radii (1.32 Å for H, and at least 2.4 Å for metals) and no surface tensions. The values in a vacuum are on the same structures. There most ions with two or more negative charges don't bind their last electrons, which only the basis holds in. CCSD(T) is a composite estimate of its basis limit in a vacuum, with ωB97M-V's solvation energy added: Hartree–Fock in quadruple zeta, MP2's correlation extrapolated from triple and quadruple zeta (both by PySCF), and Psi4's DLPNO-CCSD(T) less its local MP2 in triple zeta, with its normal cut-offs, but for a tight one on pairs and looser ones on triples. The bases are jun-cc-pV(n+d)Z for H, B to F and Al to Cl, cc-pwCVnZ for the d block, and aug-cc-pwCVnZ less its highest diffuse shell for the heavier p block, with core potentials from Cu on. The d block's outer cores and the heavier p block's d shells are correlated, and other cores are frozen. On 14 small reactions of ours, the local approximation was 0.014 eV (0.6% of their mean size) from canonical CCSD(T) on average, and at most 0.04 eV (3%), and bound every complex a little too weakly.", "charges_and_bond_orders": "Charges, Wiberg's bond orders (both in intrinsic atomic orbitals) and frontier levels are ωB97M-V's in SMD. Atoms are numbered by their lines in that point's own structure, and angles are in degrees.", "free_energies": "A free energy adds to each method's energy the zero-point and thermal terms of a rigid rotor and harmonic oscillator, with Grimme's free-rotor entropy for soft modes, at 1 mol/L. Each state is the lowest arrangement that was found for it, with no symmetry number or entropy of conformers, so values are for one bond. Changes of conformer and of hydrogen bonds, the moves of protons away from an intermediate's centre or within the reactants' and products' complexes, and a metal's uptake of water are all taken to be fast.", "barriers_and_rates": "The barrier is the largest rise in free energy along the path, from the separate reactants, their complex, or any intermediate that is reached before that rise's top. B3LYP-D4, with estimated thermal terms, judges which minima off the path are so reached. But where such a minimum seemed deep enough to raise the barrier, and its way in lay within about 30 kJ/mol of that top, ωB97M-V at 25 °C settles it for all methods. Every method's barrier is along the path that is lowest by ωB97M-V, which needn't be its own lowest. Rates are Eyring's, with no tunnelling or recrossing. The continuum is that of pure water at 25 °C at every temperature, which is a rough stand-in for a hot or concentrated bath, and its own entropy is counted in the energy. Bringing molecules together costs a gas's entropy here, so a barrier from the separate reactants probably grows too fast with temperature, by roughly 15 kJ/mol in 100 K, and these rates give no reliable activation energy."}, "known_errors": "These calculations missed their check against measurements, in every method. On 31 measured rates of molecules in water, ωB97M-V's barriers are 13 kJ/mol (17%) off on average, which is over a hundredfold in rate. It orders 49 of 53 clearly different pairs of molecules' rates rightly, but its differences are about as far off as the measured ones are large. Against 19 etch rates of Si, Ge and their compounds, each taken as one site's barrier, it's 27 kJ/mol (30%) off, and orders only 16 of 21 clear pairs rightly, so it doesn't predict selectivities. Its 22 activation energies are 30 kJ/mol (51%) too low on average. No molecule tested an oxidation, fluoride's attack on Si, or any bond of Si or Ge but Si–O, and nothing tested HfO₂, ZrO₂, a low-k film or any III–V compound but AlN. For Si–N bonds, ωB97M-V's barriers are 38 kJ/mol (40%) too low on average against six etch rates of silicon nitride, and they wrongly make it faster than silica in dilute HF. In our own tests, three new searches in place of the one, with an earlier and less thorough way of following them up, moved 102 barriers by 4 kJ/mol (6%) on average, 13 of them by over 10, and by at most 26. Converging and vibrating the structures again in a triple-zeta basis on every atom moved 21 smaller cases' barriers by 1.2 kJ/mol (1.4%) on average, and by at most 4. The forces leave out the grid's response. Adding it, on a finer grid, moved 34 structures' free energies by 0.3 kJ/mol on average (0.4% of a typical barrier), and by at most 3.", "separate_reactants": {"about": "The zero of every level is the cluster alone at 1 mol/L, and the etchant together with its waters at 1 mol/L, each in the continuum.", "cluster": {"centre": "Si6", "centre's_charge": 2.07, "centre's_neighbours": [{"atoms": "Si6–N5", "group": "NH(Si), which leaves", "length_ang": 1.658, "bond_order": 0.89, "charge": -1.21, "hydrogen_bonds_accepted": 0}, {"atoms": "Si6–F7", "group": "F", "length_ang": 1.595, "bond_order": 0.66, "charge": -0.57, "hydrogen_bonds_accepted": 0, "angle_from_the_leaving_atom": 111}, {"atoms": "Si6–F8", "group": "F", "length_ang": 1.598, "bond_order": 0.64, "charge": -0.58, "hydrogen_bonds_accepted": 0, "angle_from_the_leaving_atom": 115}, {"atoms": "Si6–F9", "group": "F", "length_ang": 1.598, "bond_order": 0.64, "charge": -0.58, "hydrogen_bonds_accepted": 0, "angle_from_the_leaving_atom": 115}], "highest_filled_eV": -10.01, "lowest_empty_eV": 0.775}, "etchant_with_its_waters": {"molecules": "F⁻ + 3 H₂O", "highest_filled_eV": -11.043, "imaginary_modes_counted_as_real_per_cm": ["44i"]}}, "mechanism": "associative: the centre takes a new group, and the bond breaks afterwards", "lowest_path_found": [{"point": "the reactants' complex", "molecules": "Si₂C₃H₁₀NF₃ + F⁻ + 3 H₂O", "free_energy_at_25_C_kJ_per_mol": {"ωB97M-V": 25.0, "PBE0-D3(BJ)": 24.4, "r²SCAN-D4": 21.4, "LC-ωPBE-D3(BJ)": 27.7, "ωB97M-V in C-PCM": 32.7}, "energy_without_thermal_terms_by_ωB97M-V_kJ_per_mol": -37.7, "centre": "Si6", "centre's_charge": 2.05, "centre's_neighbours": [{"atoms": "Si6–N5", "group": "NH(Si), which leaves", "length_ang": 1.65, "bond_order": 0.91, "charge": -1.22, "hydrogen_bonds_accepted": 0}, {"atoms": "Si6–F7", "group": "F", "length_ang": 1.602, "bond_order": 0.64, "charge": -0.58, "hydrogen_bonds_accepted": 0, "angle_from_the_leaving_atom": 116}, {"atoms": "Si6–F8", "group": "F", "length_ang": 1.599, "bond_order": 0.64, "charge": -0.58, "hydrogen_bonds_accepted": 0, "angle_from_the_leaving_atom": 115}, {"atoms": "Si6–F9", "group": "F", "length_ang": 1.599, "bond_order": 0.65, "charge": -0.57, "hydrogen_bonds_accepted": 0, "angle_from_the_leaving_atom": 112}]}, {"point": "saddle 1", "what": "Between the two ends of its descents, Si6–F10 forms.", "unstable_mode_per_cm": "38i", "that_mode_mostly_changes": ["Si6–F10"], "free_energy_at_25_C_kJ_per_mol": {"ωB97M-V": 25.2, "PBE0-D3(BJ)": 27.4, "r²SCAN-D4": 21.8, "LC-ωPBE-D3(BJ)": 27.8, "ωB97M-V in C-PCM": 30.7}, "energy_without_thermal_terms_by_ωB97M-V_kJ_per_mol": -31.7, "centre": "Si6", "centre's_charge": 2.05, "centre's_neighbours": [{"atoms": "Si6–N5", "group": "NH(Si), which leaves", "length_ang": 1.654, "bond_order": 0.89, "charge": -1.2, "hydrogen_bonds_accepted": 0}, {"atoms": "Si6–F7", "group": "F", "length_ang": 1.599, "bond_order": 0.64, "charge": -0.57, "hydrogen_bonds_accepted": 0, "angle_from_the_leaving_atom": 116}, {"atoms": "Si6–F8", "group": "F", "length_ang": 1.599, "bond_order": 0.64, "charge": -0.58, "hydrogen_bonds_accepted": 0, "angle_from_the_leaving_atom": 110}, {"atoms": "Si6–F9", "group": "F", "length_ang": 1.598, "bond_order": 0.65, "charge": -0.57, "hydrogen_bonds_accepted": 0, "angle_from_the_leaving_atom": 116}, {"atoms": "Si6–F10", "group": "F", "length_ang": 3.129, "bond_order": 0, "charge": -0.69, "hydrogen_bonds_accepted": 4, "angle_from_the_leaving_atom": 65}], "other_imaginary_modes_counted_as_real_per_cm": ["22i"]}, {"point": "intermediate 1", "what": "an adduct", "molecules": "Si₂C₃H₁₀NF₄⁻ + 3 H₂O", "free_energy_at_25_C_kJ_per_mol": {"ωB97M-V": -17.4, "PBE0-D3(BJ)": -11.2, "r²SCAN-D4": -18.0, "LC-ωPBE-D3(BJ)": -10.5, "ωB97M-V in C-PCM": -20.2}, "energy_without_thermal_terms_by_ωB97M-V_kJ_per_mol": -93.3, "centre": "Si6", "centre's_charge": 1.99, "centre's_neighbours": [{"atoms": "Si6–N5", "group": "NH(Si), which leaves", "length_ang": 1.724, "bond_order": 0.76, "charge": -1.17, "hydrogen_bonds_accepted": 1}, {"atoms": "Si6–F7", "group": "F", "length_ang": 1.644, "bond_order": 0.59, "charge": -0.61, "hydrogen_bonds_accepted": 0, "angle_from_the_leaving_atom": 123}, {"atoms": "Si6–F8", "group": "F", "length_ang": 1.646, "bond_order": 0.59, "charge": -0.61, "hydrogen_bonds_accepted": 0, "angle_from_the_leaving_atom": 122}, {"atoms": "Si6–F9", "group": "F", "length_ang": 1.719, "bond_order": 0.48, "charge": -0.62, "hydrogen_bonds_accepted": 1, "angle_from_the_leaving_atom": 92}, {"atoms": "Si6–F10", "group": "F", "length_ang": 1.703, "bond_order": 0.51, "charge": -0.65, "hydrogen_bonds_accepted": 0, "angle_from_the_leaving_atom": 92}]}, {"point": "saddle 2", "what": "Between the two ends of its descents, Si6–O11 forms.", "unstable_mode_per_cm": "83i", "that_mode_mostly_changes": ["Si6–O11"], "free_energy_at_25_C_kJ_per_mol": {"ωB97M-V": 19.4, "PBE0-D3(BJ)": 32.0, "r²SCAN-D4": 19.4, "LC-ωPBE-D3(BJ)": 31.0, "ωB97M-V in C-PCM": 16.9}, "energy_without_thermal_terms_by_ωB97M-V_kJ_per_mol": -58.3, "centre": "Si6", "centre's_charge": 1.97, "centre's_neighbours": [{"atoms": "Si6–N5", "group": "NH(Si), which leaves", "length_ang": 1.767, "bond_order": 0.7, "charge": -1.15, "hydrogen_bonds_accepted": 1}, {"atoms": "Si6–F7", "group": "F", "length_ang": 1.655, "bond_order": 0.56, "charge": -0.62, "hydrogen_bonds_accepted": 0, "angle_from_the_leaving_atom": 104}, {"atoms": "Si6–F8", "group": "F", "length_ang": 1.714, "bond_order": 0.5, "charge": -0.62, "hydrogen_bonds_accepted": 1, "angle_from_the_leaving_atom": 90}, {"atoms": "Si6–F9", "group": "F", "length_ang": 1.676, "bond_order": 0.56, "charge": -0.62, "hydrogen_bonds_accepted": 0, "angle_from_the_leaving_atom": 159}, {"atoms": "Si6–F10", "group": "F", "length_ang": 1.682, "bond_order": 0.52, "charge": -0.63, "hydrogen_bonds_accepted": 0, "angle_from_the_leaving_atom": 91}, {"atoms": "Si6–O11", "group": "OH₂", "length_ang": 2.593, "bond_order": 0.12, "charge": -0.77, "hydrogen_bonds_accepted": 0, "angle_from_the_leaving_atom": 85}]}, {"point": "intermediate 2", "what": "an adduct", "molecules": "Si₂C₃H₁₂NOF₄⁻ + 2 H₂O", "free_energy_at_25_C_kJ_per_mol": {"ωB97M-V": 18.7, "PBE0-D3(BJ)": 30.5, "r²SCAN-D4": 16.7, "LC-ωPBE-D3(BJ)": 28.2, "ωB97M-V in C-PCM": 15.1}, "energy_without_thermal_terms_by_ωB97M-V_kJ_per_mol": -66.0, "centre": "Si6", "centre's_charge": 1.94, "centre's_neighbours": [{"atoms": "Si6–N5", "group": "NH(Si), which leaves", "length_ang": 1.796, "bond_order": 0.64, "charge": -1.16, "hydrogen_bonds_accepted": 1}, {"atoms": "Si6–F7", "group": "F", "length_ang": 1.688, "bond_order": 0.53, "charge": -0.64, "hydrogen_bonds_accepted": 0, "angle_from_the_leaving_atom": 98}, {"atoms": "Si6–F8", "group": "F", "length_ang": 1.706, "bond_order": 0.52, "charge": -0.65, "hydrogen_bonds_accepted": 0, "angle_from_the_leaving_atom": 170}, {"atoms": "Si6–F9", "group": "F", "length_ang": 1.733, "bond_order": 0.47, "charge": -0.62, "hydrogen_bonds_accepted": 1, "angle_from_the_leaving_atom": 90}, {"atoms": "Si6–F10", "group": "F", "length_ang": 1.691, "bond_order": 0.51, "charge": -0.64, "hydrogen_bonds_accepted": 0, "angle_from_the_leaving_atom": 93}, {"atoms": "Si6–O11", "group": "OH₂", "length_ang": 2.028, "bond_order": 0.32, "charge": -0.7, "hydrogen_bonds_accepted": 0, "angle_from_the_leaving_atom": 89}]}, {"point": "saddle 3", "what": "Between the two ends of its descents, H26 moves from O12 to N5 and H27 moves from O11 to O12.", "unstable_mode_per_cm": "1072i", "that_mode_mostly_changes": ["N5–H26", "O12–H26"], "free_energy_at_25_C_kJ_per_mol": {"ωB97M-V": 28.3, "PBE0-D3(BJ)": 32.4, "r²SCAN-D4": 15.3, "LC-ωPBE-D3(BJ)": 31.6, "ωB97M-V in C-PCM": 26.0}, "energy_without_thermal_terms_by_ωB97M-V_kJ_per_mol": -50.7, "centre": "Si6", "centre's_charge": 1.95, "centre's_neighbours": [{"atoms": "Si6–N5", "group": "NH(Si), which leaves", "length_ang": 1.852, "bond_order": 0.57, "charge": -1.06, "hydrogen_bonds_accepted": 1}, {"atoms": "Si6–F7", "group": "F", "length_ang": 1.683, "bond_order": 0.53, "charge": -0.64, "hydrogen_bonds_accepted": 0, "angle_from_the_leaving_atom": 95}, {"atoms": "Si6–F8", "group": "F", "length_ang": 1.721, "bond_order": 0.48, "charge": -0.63, "hydrogen_bonds_accepted": 1, "angle_from_the_leaving_atom": 89}, {"atoms": "Si6–F9", "group": "F", "length_ang": 1.697, "bond_order": 0.52, "charge": -0.64, "hydrogen_bonds_accepted": 0, "angle_from_the_leaving_atom": 172}, {"atoms": "Si6–F10", "group": "F", "length_ang": 1.687, "bond_order": 0.51, "charge": -0.64, "hydrogen_bonds_accepted": 0, "angle_from_the_leaving_atom": 92}, {"atoms": "Si6–O11", "group": "OH₂", "length_ang": 1.957, "bond_order": 0.37, "charge": -0.71, "hydrogen_bonds_accepted": 0, "angle_from_the_leaving_atom": 89}], "other_changing_bonds": [{"atoms": "N5–H26", "length_ang": 1.329, "bond_order": 0.4}, {"atoms": "O11–H27", "length_ang": 1.027, "bond_order": 0.65}, {"atoms": "O12–H26", "length_ang": 1.197, "bond_order": 0.45}, {"atoms": "O12–H27", "length_ang": 1.54, "bond_order": 0.19}]}, {"point": "intermediate 3", "what": "an adduct", "molecules": "Si₂C₃H₁₂NOF₄⁻ + 2 H₂O", "free_energy_at_25_C_kJ_per_mol": {"ωB97M-V": -48.4, "PBE0-D3(BJ)": -35.6, "r²SCAN-D4": -49.7, "LC-ωPBE-D3(BJ)": -42.4, "ωB97M-V in C-PCM": -48.1}, "energy_without_thermal_terms_by_ωB97M-V_kJ_per_mol": -137.2, "centre": "Si6", "centre's_charge": 1.95, "centre's_neighbours": [{"atoms": "Si6–N5", "group": "NH₂(Si), which leaves", "length_ang": 1.971, "bond_order": 0.42, "charge": -0.92, "hydrogen_bonds_accepted": 0}, {"atoms": "Si6–F7", "group": "F", "length_ang": 1.722, "bond_order": 0.49, "charge": -0.62, "hydrogen_bonds_accepted": 1, "angle_from_the_leaving_atom": 176}, {"atoms": "Si6–F8", "group": "F", "length_ang": 1.712, "bond_order": 0.5, "charge": -0.66, "hydrogen_bonds_accepted": 0, "angle_from_the_leaving_atom": 87}, {"atoms": "Si6–F9", "group": "F", "length_ang": 1.69, "bond_order": 0.5, "charge": -0.64, "hydrogen_bonds_accepted": 0, "angle_from_the_leaving_atom": 91}, {"atoms": "Si6–F10", "group": "F", "length_ang": 1.709, "bond_order": 0.51, "charge": -0.65, "hydrogen_bonds_accepted": 0, "angle_from_the_leaving_atom": 87}, {"atoms": "Si6–O11", "group": "OH", "length_ang": 1.748, "bond_order": 0.56, "charge": -0.9, "hydrogen_bonds_accepted": 1, "angle_from_the_leaving_atom": 90}]}, {"point": "saddle 4", "what": "Between the two ends of its descents, Si6–N5 breaks.", "unstable_mode_per_cm": "54i", "that_mode_mostly_changes": ["N5–Si6"], "free_energy_at_25_C_kJ_per_mol": {"ωB97M-V": -21.5, "PBE0-D3(BJ)": -9.5, "r²SCAN-D4": -22.6, "LC-ωPBE-D3(BJ)": -10.0, "ωB97M-V in C-PCM": -24.0}, "energy_without_thermal_terms_by_ωB97M-V_kJ_per_mol": -97.2, "centre": "Si6", "centre's_charge": 2.03, "centre's_neighbours": [{"atoms": "Si6–N5", "group": "NH₂(Si), which leaves", "length_ang": 3.202, "bond_order": 0.05, "charge": -1.01, "hydrogen_bonds_accepted": 0}, {"atoms": "Si6–F7", "group": "F", "length_ang": 1.702, "bond_order": 0.5, "charge": -0.62, "hydrogen_bonds_accepted": 1, "angle_from_the_leaving_atom": 84}, {"atoms": "Si6–F8", "group": "F", "length_ang": 1.645, "bond_order": 0.58, "charge": -0.61, "hydrogen_bonds_accepted": 0, "angle_from_the_leaving_atom": 69}, {"atoms": "Si6–F9", "group": "F", "length_ang": 1.689, "bond_order": 0.53, "charge": -0.64, "hydrogen_bonds_accepted": 0, "angle_from_the_leaving_atom": 90}, {"atoms": "Si6–F10", "group": "F", "length_ang": 1.637, "bond_order": 0.58, "charge": -0.61, "hydrogen_bonds_accepted": 0, "angle_from_the_leaving_atom": 174}, {"atoms": "Si6–O12", "group": "OH", "length_ang": 1.676, "bond_order": 0.69, "charge": -0.88, "hydrogen_bonds_accepted": 1, "angle_from_the_leaving_atom": 73}]}, {"point": "the products' complex", "molecules": "SiHOF₄⁻ + SiC₃H₁₁N + 2 H₂O", "free_energy_at_25_C_kJ_per_mol": {"ωB97M-V": -42.1, "PBE0-D3(BJ)": -36.8, "r²SCAN-D4": -47.8, "LC-ωPBE-D3(BJ)": -34.4, "ωB97M-V in C-PCM": -48.0}, "energy_without_thermal_terms_by_ωB97M-V_kJ_per_mol": -118.9, "centre": "Si6", "centre's_charge": 2.03, "centre's_neighbours": [{"atoms": "Si6–N5", "group": "NH₂(Si), which leaves", "length_ang": 3.796, "bond_order": 0, "charge": -0.98, "hydrogen_bonds_accepted": 1}, {"atoms": "Si6–F7", "group": "F", "length_ang": 1.644, "bond_order": 0.59, "charge": -0.61, "hydrogen_bonds_accepted": 0}, {"atoms": "Si6–F8", "group": "F", "length_ang": 1.696, "bond_order": 0.52, "charge": -0.65, "hydrogen_bonds_accepted": 0}, {"atoms": "Si6–F9", "group": "F", "length_ang": 1.654, "bond_order": 0.57, "charge": -0.6, "hydrogen_bonds_accepted": 1}, {"atoms": "Si6–F10", "group": "F", "length_ang": 1.694, "bond_order": 0.52, "charge": -0.65, "hydrogen_bonds_accepted": 0}, {"atoms": "Si6–O12", "group": "OH", "length_ang": 1.649, "bond_order": 0.73, "charge": -0.92, "hydrogen_bonds_accepted": 1}]}], "barrier": {"at_25_C_kJ_per_mol": {"ωB97M-V": 45.7, "PBE0-D3(BJ)": 43.5, "r²SCAN-D4": 37.4, "LC-ωPBE-D3(BJ)": 42.1, "ωB97M-V in C-PCM": 46.3}, "range_over_the_methods_kJ_per_mol": 8.9, "that_range_as_percent_of_ωB97M-V's_barrier": 19, "by_ωB97M-V_it_runs": "from intermediate 1 to saddle 3", "its_parts_by_ωB97M-V_kJ_per_mol": {"energy_in_a_vacuum": 52.0, "the_continuum": -9.4, "zero_point_energy": -6.0, "thermal_enthalpy": -6.7, "minus_T_times_entropy": 15.7}, "the_same_rise_by_the_structures'_B3LYP-D4_kJ_per_mol": 48.0}, "rates": [{"celsius": 25, "barrier_by_ωB97M-V_kJ_per_mol": 45.7, "log10_of_the_rate_per_second_with_1_mol_per_L_of_etchant": {"ωB97M-V": 4.8, "PBE0-D3(BJ)": 5.2, "r²SCAN-D4": 6.2, "LC-ωPBE-D3(BJ)": 5.4, "ωB97M-V in C-PCM": 4.7}, "log10_of_the_dilute_rate_constant_from_the_separate_reactants_by_ωB97M-V_L_per_mol_s": 7.8}, {"celsius": 80, "barrier_by_ωB97M-V_kJ_per_mol": 47.9, "log10_of_the_rate_per_second_with_1_mol_per_L_of_etchant": {"ωB97M-V": 5.8, "PBE0-D3(BJ)": 6.1, "r²SCAN-D4": 7.3, "LC-ωPBE-D3(BJ)": 6.2, "ωB97M-V in C-PCM": 5.7}}], "another_path": {"mechanism": "associative: the centre takes a new group, and the bond breaks afterwards", "points": ["the reactants' complex", {"point": "saddle 5", "what": "Between the two ends of its descents, Si6–O13 forms.", "unstable_mode_per_cm": "60i", "that_mode_mostly_changes": ["Si6–O13"], "free_energy_at_25_C_kJ_per_mol": {"ωB97M-V": 39.5, "PBE0-D3(BJ)": 45.9, "r²SCAN-D4": 37.3, "LC-ωPBE-D3(BJ)": 47.6, "ωB97M-V in C-PCM": 41.3}, "energy_without_thermal_terms_by_ωB97M-V_kJ_per_mol": -33.4, "centre": "Si6", "centre's_charge": 2.0, "centre's_neighbours": [{"atoms": "Si6–N5", "group": "NH(Si), which leaves", "length_ang": 1.671, "bond_order": 0.88, "charge": -1.19, "hydrogen_bonds_accepted": 0}, {"atoms": "Si6–F7", "group": "F", "length_ang": 1.614, "bond_order": 0.62, "charge": -0.57, "hydrogen_bonds_accepted": 1, "angle_from_the_leaving_atom": 120}, {"atoms": "Si6–F8", "group": "F", "length_ang": 1.631, "bond_order": 0.59, "charge": -0.6, "hydrogen_bonds_accepted": 0, "angle_from_the_leaving_atom": 103}, {"atoms": "Si6–F9", "group": "F", "length_ang": 1.609, "bond_order": 0.63, "charge": -0.58, "hydrogen_bonds_accepted": 0, "angle_from_the_leaving_atom": 123}, {"atoms": "Si6–O13", "group": "OH₂", "length_ang": 2.377, "bond_order": 0.2, "charge": -0.77, "hydrogen_bonds_accepted": 0, "angle_from_the_leaving_atom": 83}]}, {"point": "intermediate 4", "what": "an adduct", "molecules": "Si₂C₃H₁₂NOF₃ + F⁻ + 2 H₂O", "free_energy_at_25_C_kJ_per_mol": {"ωB97M-V": 22.2, "PBE0-D3(BJ)": 23.0, "r²SCAN-D4": 16.2, "LC-ωPBE-D3(BJ)": 24.7, "ωB97M-V in C-PCM": 12.6}, "energy_without_thermal_terms_by_ωB97M-V_kJ_per_mol": -48.4, "centre": "Si6", "centre's_charge": 1.97, "centre's_neighbours": [{"atoms": "Si6–N5", "group": "NH(Si), which leaves", "length_ang": 1.704, "bond_order": 0.81, "charge": -1.19, "hydrogen_bonds_accepted": 0}, {"atoms": "Si6–F7", "group": "F", "length_ang": 1.646, "bond_order": 0.58, "charge": -0.61, "hydrogen_bonds_accepted": 0, "angle_from_the_leaving_atom": 122}, {"atoms": "Si6–F8", "group": "F", "length_ang": 1.703, "bond_order": 0.52, "charge": -0.65, "hydrogen_bonds_accepted": 0, "angle_from_the_leaving_atom": 94}, {"atoms": "Si6–F9", "group": "F", "length_ang": 1.65, "bond_order": 0.58, "charge": -0.61, "hydrogen_bonds_accepted": 0, "angle_from_the_leaving_atom": 122}, {"atoms": "Si6–O13", "group": "OH₂", "length_ang": 1.812, "bond_order": 0.47, "charge": -0.76, "hydrogen_bonds_accepted": 0, "angle_from_the_leaving_atom": 93}], "imaginary_modes_counted_as_real_per_cm": ["6i"]}, {"point": "saddle 6", "what": "Between the two ends of its descents, H25 moves from O11 to O13 and H29 moves from O13 to F10.", "unstable_mode_per_cm": "506i", "that_mode_mostly_changes": ["O13–H25", "O11–H25"], "free_energy_at_25_C_kJ_per_mol": {"ωB97M-V": 31.0, "PBE0-D3(BJ)": 27.2, "r²SCAN-D4": 17.1, "LC-ωPBE-D3(BJ)": 30.1, "ωB97M-V in C-PCM": 25.4}, "energy_without_thermal_terms_by_ωB97M-V_kJ_per_mol": -40.1, "centre": "Si6", "centre's_charge": 1.96, "centre's_neighbours": [{"atoms": "Si6–N5", "group": "NH(Si), which leaves", "length_ang": 1.709, "bond_order": 0.8, "charge": -1.18, "hydrogen_bonds_accepted": 0}, {"atoms": "Si6–F7", "group": "F", "length_ang": 1.709, "bond_order": 0.5, "charge": -0.66, "hydrogen_bonds_accepted": 0, "angle_from_the_leaving_atom": 93}, {"atoms": "Si6–F8", "group": "F", "length_ang": 1.701, "bond_order": 0.49, "charge": -0.65, "hydrogen_bonds_accepted": 0, "angle_from_the_leaving_atom": 93}, {"atoms": "Si6–F9", "group": "F", "length_ang": 1.65, "bond_order": 0.58, "charge": -0.61, "hydrogen_bonds_accepted": 0, "angle_from_the_leaving_atom": 122}, {"atoms": "Si6–O11", "group": "OH₂", "length_ang": 1.724, "bond_order": 0.57, "charge": -0.77, "hydrogen_bonds_accepted": 0, "angle_from_the_leaving_atom": 123}], "other_changing_bonds": [{"atoms": "F10–H29", "length_ang": 1.383, "bond_order": 0.23}, {"atoms": "O11–H25", "length_ang": 1.155, "bond_order": 0.47}, {"atoms": "O13–H25", "length_ang": 1.269, "bond_order": 0.37}, {"atoms": "O13–H29", "length_ang": 1.054, "bond_order": 0.61}]}, {"point": "intermediate 5", "what": "an adduct", "molecules": "Si₂C₃H₁₁NOF₃⁻ + HF + 2 H₂O", "free_energy_at_25_C_kJ_per_mol": {"ωB97M-V": 9.4, "PBE0-D3(BJ)": 9.9, "r²SCAN-D4": 5.2, "LC-ωPBE-D3(BJ)": 10.9, "ωB97M-V in C-PCM": 0.0}, "energy_without_thermal_terms_by_ωB97M-V_kJ_per_mol": -68.6, "centre": "Si6", "centre's_charge": 1.95, "centre's_neighbours": [{"atoms": "Si6–N5", "group": "NH(Si), which leaves", "length_ang": 1.737, "bond_order": 0.74, "charge": -1.16, "hydrogen_bonds_accepted": 1}, {"atoms": "Si6–F7", "group": "F", "length_ang": 1.703, "bond_order": 0.48, "charge": -0.65, "hydrogen_bonds_accepted": 0, "angle_from_the_leaving_atom": 92}, {"atoms": "Si6–F8", "group": "F", "length_ang": 1.726, "bond_order": 0.49, "charge": -0.66, "hydrogen_bonds_accepted": 0, "angle_from_the_leaving_atom": 91}, {"atoms": "Si6–F9", "group": "F", "length_ang": 1.652, "bond_order": 0.58, "charge": -0.61, "hydrogen_bonds_accepted": 0, "angle_from_the_leaving_atom": 120}, {"atoms": "Si6–O11", "group": "OH", "length_ang": 1.69, "bond_order": 0.67, "charge": -0.89, "hydrogen_bonds_accepted": 1, "angle_from_the_leaving_atom": 123}]}, {"point": "saddle 7", "what": "Between the two ends of its descents, H27 moves from O12 to N5 and H29 moves from F10 to O12.", "unstable_mode_per_cm": "887i", "that_mode_mostly_changes": ["N5–H27", "O12–H27"], "free_energy_at_25_C_kJ_per_mol": {"ωB97M-V": 24.6, "PBE0-D3(BJ)": 19.4, "r²SCAN-D4": 8.5, "LC-ωPBE-D3(BJ)": 21.6, "ωB97M-V in C-PCM": 21.7}, "energy_without_thermal_terms_by_ωB97M-V_kJ_per_mol": -46.3, "centre": "Si6", "centre's_charge": 1.96, "centre's_neighbours": [{"atoms": "Si6–N5", "group": "NH(Si), which leaves", "length_ang": 1.785, "bond_order": 0.63, "charge": -1.09, "hydrogen_bonds_accepted": 1}, {"atoms": "Si6–F7", "group": "F", "length_ang": 1.712, "bond_order": 0.48, "charge": -0.65, "hydrogen_bonds_accepted": 0, "angle_from_the_leaving_atom": 90}, {"atoms": "Si6–F8", "group": "F", "length_ang": 1.712, "bond_order": 0.49, "charge": -0.66, "hydrogen_bonds_accepted": 0, "angle_from_the_leaving_atom": 90}, {"atoms": "Si6–F9", "group": "F", "length_ang": 1.65, "bond_order": 0.58, "charge": -0.61, "hydrogen_bonds_accepted": 0, "angle_from_the_leaving_atom": 120}, {"atoms": "Si6–O11", "group": "OH", "length_ang": 1.657, "bond_order": 0.75, "charge": -0.94, "hydrogen_bonds_accepted": 0, "angle_from_the_leaving_atom": 121}], "other_changing_bonds": [{"atoms": "N5–H27", "length_ang": 1.369, "bond_order": 0.36}, {"atoms": "F10–H29", "length_ang": 1.257, "bond_order": 0.31}, {"atoms": "O12–H27", "length_ang": 1.163, "bond_order": 0.48}, {"atoms": "O12–H29", "length_ang": 1.113, "bond_order": 0.53}]}, {"point": "intermediate 6", "what": "an adduct", "molecules": "Si₂C₃H₁₂NOF₃ + F⁻ + 2 H₂O", "free_energy_at_25_C_kJ_per_mol": {"ωB97M-V": -11.6, "PBE0-D3(BJ)": -9.2, "r²SCAN-D4": -18.3, "LC-ωPBE-D3(BJ)": -10.1, "ωB97M-V in C-PCM": -13.4}, "energy_without_thermal_terms_by_ωB97M-V_kJ_per_mol": -94.4, "centre": "Si6", "centre's_charge": 1.99, "centre's_neighbours": [{"atoms": "Si6–N5", "group": "NH₂(Si), which leaves", "length_ang": 1.936, "bond_order": 0.47, "charge": -0.94, "hydrogen_bonds_accepted": 0}, {"atoms": "Si6–F7", "group": "F", "length_ang": 1.642, "bond_order": 0.58, "charge": -0.61, "hydrogen_bonds_accepted": 0, "angle_from_the_leaving_atom": 87}, {"atoms": "Si6–F8", "group": "F", "length_ang": 1.644, "bond_order": 0.57, "charge": -0.6, "hydrogen_bonds_accepted": 0, "angle_from_the_leaving_atom": 87}, {"atoms": "Si6–F9", "group": "F", "length_ang": 1.685, "bond_order": 0.54, "charge": -0.64, "hydrogen_bonds_accepted": 0, "angle_from_the_leaving_atom": 173}, {"atoms": "Si6–O13", "group": "OH", "length_ang": 1.634, "bond_order": 0.78, "charge": -0.95, "hydrogen_bonds_accepted": 0, "angle_from_the_leaving_atom": 95}]}, {"point": "saddle 8", "what": "Between the two ends of its descents, Si6–F10 forms.", "unstable_mode_per_cm": "98i", "that_mode_mostly_changes": ["Si6–F10"], "free_energy_at_25_C_kJ_per_mol": {"ωB97M-V": 19.9, "PBE0-D3(BJ)": 28.3, "r²SCAN-D4": 15.8, "LC-ωPBE-D3(BJ)": 22.8, "ωB97M-V in C-PCM": 22.2}, "energy_without_thermal_terms_by_ωB97M-V_kJ_per_mol": -63.5, "centre": "Si6", "centre's_charge": 1.97, "centre's_neighbours": [{"atoms": "Si6–N5", "group": "NH₂(Si), which leaves", "length_ang": 1.879, "bond_order": 0.52, "charge": -0.93, "hydrogen_bonds_accepted": 0}, {"atoms": "Si6–F7", "group": "F", "length_ang": 1.684, "bond_order": 0.53, "charge": -0.64, "hydrogen_bonds_accepted": 0, "angle_from_the_leaving_atom": 87}, {"atoms": "Si6–F8", "group": "F", "length_ang": 1.651, "bond_order": 0.59, "charge": -0.6, "hydrogen_bonds_accepted": 0, "angle_from_the_leaving_atom": 145}, {"atoms": "Si6–F9", "group": "F", "length_ang": 1.675, "bond_order": 0.53, "charge": -0.64, "hydrogen_bonds_accepted": 0, "angle_from_the_leaving_atom": 87}, {"atoms": "Si6–F10", "group": "F", "length_ang": 2.771, "bond_order": 0.09, "charge": -0.72, "hydrogen_bonds_accepted": 2, "angle_from_the_leaving_atom": 70}, {"atoms": "Si6–O11", "group": "OH", "length_ang": 1.662, "bond_order": 0.69, "charge": -0.93, "hydrogen_bonds_accepted": 0, "angle_from_the_leaving_atom": 108}]}, "intermediate 3", "saddle 4", "the products' complex"], "barrier_at_25_C_kJ_per_mol": {"ωB97M-V": 56.9, "PBE0-D3(BJ)": 57.1, "r²SCAN-D4": 55.3, "LC-ωPBE-D3(BJ)": 58.1, "ωB97M-V in C-PCM": 61.6}}, "other_minima": [{"point": "intermediate 7", "what": "an adduct", "molecules": "Si₂C₃H₁₃NO₂F₃⁻ + HF + H₂O", "free_energy_at_25_C_kJ_per_mol": {"ωB97M-V": -14.9, "PBE0-D3(BJ)": -7.5, "r²SCAN-D4": -20.4, "LC-ωPBE-D3(BJ)": -14.6, "ωB97M-V in C-PCM": -17.6}, "energy_without_thermal_terms_by_ωB97M-V_kJ_per_mol": -96.8, "centre": "Si6", "centre's_charge": 1.92, "centre's_neighbours": [{"atoms": "Si6–N5", "group": "NH₂(Si), which leaves", "length_ang": 1.955, "bond_order": 0.44, "charge": -0.92, "hydrogen_bonds_accepted": 0}, {"atoms": "Si6–F7", "group": "F", "length_ang": 1.698, "bond_order": 0.51, "charge": -0.64, "hydrogen_bonds_accepted": 0, "angle_from_the_leaving_atom": 91}, {"atoms": "Si6–F8", "group": "F", "length_ang": 1.712, "bond_order": 0.5, "charge": -0.65, "hydrogen_bonds_accepted": 0, "angle_from_the_leaving_atom": 88}, {"atoms": "Si6–F9", "group": "F", "length_ang": 1.7, "bond_order": 0.52, "charge": -0.65, "hydrogen_bonds_accepted": 0, "angle_from_the_leaving_atom": 178}, {"atoms": "Si6–O11", "group": "OH", "length_ang": 1.736, "bond_order": 0.58, "charge": -0.92, "hydrogen_bonds_accepted": 1, "angle_from_the_leaving_atom": 88}, {"atoms": "Si6–O13", "group": "OH₂", "length_ang": 1.837, "bond_order": 0.46, "charge": -0.79, "hydrogen_bonds_accepted": 0, "angle_from_the_leaving_atom": 88}]}], "net_reaction": {"about": "That bond's reaction with the neutral reagent, between separate molecules in the continuum with no explicit water, each at 1 mol/L but for water, which is pure. Against eight measured equilibria, ωB97M-V's net reactions are 28 kJ/mol (109%) too favourable for the four in which HF replaces a borate's OH, and 6 (47%) off on average for the rest. Against the NBS tables (Wagman et al., J. Phys. Chem. Ref. Data 11, Suppl. 2, 1982), ωB97M-V in SMD hydrates a lone HF 14 kJ/mol (43%) too weakly, and a water 4 kJ/mol (16%) too strongly, which by itself makes the side with HF too high.", "smiles": "C[Si](C)(C)N[Si](F)(F)F + F >> C[Si](C)(C)N + F[Si](F)(F)F", "free_energy_at_25_C_kJ_per_mol": {"ωB97M-V": -30.5, "PBE0-D3(BJ)": -26.8, "r²SCAN-D4": -36.9, "LC-ωPBE-D3(BJ)": -22.7, "CCSD(T)": -35.7, "ωB97M-V in C-PCM": -35.3}, "energy_without_thermal_terms_by_ωB97M-V_kJ_per_mol": -21.9}, "other_saddles_or_held_points": {"about": "These are the structures' own B3LYP-D4 energies, with no thermal terms, above the reactants' complex. None is on the paths above.", "list": [{"between": ["intermediate 7", "intermediate 6"], "is_a_saddle": true, "energy_kJ_per_mol": -25.7, "changing_bonds_ang": ["Si–O 2.86"]}, {"between": ["intermediate 6", "an adduct"], "is_a_saddle": true, "energy_kJ_per_mol": -11.9, "changing_bonds_ang": ["Si–O 2.67"]}, {"between": ["the reactants' complex", "intermediate 5"], "is_a_saddle": true, "energy_kJ_per_mol": 11.2, "changing_bonds_ang": ["Si–O 2.78"]}]}, "starts_in_the_search": 9238, "series": ["SiF₃ bound to N, in which what changes is the group that leaves", "SiF₃–NHSi(CH₃)₃ with each etchant"], "structures_ang": {"the separate cluster": ["C 0.979 1.943 -0.224", "Si 0.353 0.273 0.319", "C -1.317 0.399 1.140", "C 1.602 -0.570 1.416", "N 0.121 -0.733 -1.123", "Si -1.263 -1.390 -1.757", "F -0.970 -2.171 -3.116", "F -2.409 -0.329 -2.095", "F -2.012 -2.435 -0.807", "H 1.165 2.593 0.647", "H 1.925 1.844 -0.781", "H 0.248 2.445 -0.879", "H -1.234 1.020 2.047", "H -1.697 -0.590 1.446", "H -2.065 0.871 0.482", "H 2.554 -0.720 0.881", "H 1.809 0.040 2.311", "H 1.237 -1.556 1.747", "H 0.974 -0.933 -1.653"], "the reactants' complex": ["C 0.449 -1.189 -1.882", "Si 1.300 -0.232 -0.524", "C 2.772 -1.166 0.144", "C 1.797 1.460 -1.134", "N 0.162 -0.042 0.810", "Si 0.210 -0.647 2.345", "F 0.252 -2.243 2.472", "F 1.484 -0.193 3.198", "F -1.062 -0.204 3.205", "F -2.368 0.855 0.058", "O -1.936 1.932 -2.277", "O -2.753 -1.747 0.056", "O -2.738 2.229 2.251", "H 0.138 -2.185 -1.525", "H 1.119 -1.326 -2.747", "H -0.450 -0.655 -2.230", "H 3.270 -0.613 0.957", "H 2.486 -2.161 0.525", "H 3.512 -1.317 -0.659", "H 2.489 1.380 -1.988", "H 0.914 2.031 -1.464", "H 2.297 2.034 -0.337", "H -0.757 0.362 0.536", "H -2.086 1.515 -1.386", "H -1.092 1.565 -2.578", "H -1.888 -2.094 -0.207", "H -2.631 -0.762 0.046", "H -2.281 1.700 2.922", "H -2.610 1.713 1.411"], "saddle 1": ["C 1.345 1.994 1.703", "Si 1.557 0.514 0.584", "C 2.655 -0.756 1.398", "C 2.207 1.014 -1.090", "N -0.025 -0.205 0.276", "Si -1.195 -0.818 1.272", "F -2.530 0.049 1.420", "F -0.638 -0.952 2.765", "F -1.730 -2.275 0.892", "F -2.037 -0.437 -1.717", "O -1.948 2.165 -1.435", "O -4.391 -1.407 -1.178", "O -0.477 -2.391 -2.485", "H 0.689 2.746 1.234", "H 2.316 2.470 1.920", "H 0.891 1.699 2.664", "H 2.789 -1.636 0.748", "H 2.222 -1.099 2.352", "H 3.650 -0.332 1.613", "H 3.201 1.482 -0.997", "H 2.301 0.140 -1.755", "H 1.532 1.741 -1.573", "H -0.368 -0.140 -0.688", "H -1.991 1.178 -1.549", "H -1.348 2.292 -0.685", "H -4.297 -1.894 -0.347", "H -3.482 -1.044 -1.363", "H -1.079 -1.651 -2.205", "H 0.179 -2.447 -1.775"], "intermediate 1": ["C 0.003 -0.552 2.933", "Si 0.008 0.479 1.370", "C -0.373 2.261 1.795", "C 1.680 0.353 0.545", "N -1.257 -0.221 0.357", "Si -2.057 0.450 -1.016", "F -3.016 1.782 -0.932", "F -1.891 -0.176 -2.529", "F -0.723 1.480 -1.352", "F -3.427 -0.536 -0.790", "O 1.228 0.880 -3.251", "O 0.069 -2.548 -0.741", "O 1.892 -1.763 -2.630", "H 0.774 -0.194 3.636", "H -0.972 -0.497 3.445", "H 0.213 -1.612 2.712", "H -0.379 2.897 0.897", "H -1.360 2.344 2.280", "H 0.382 2.661 2.493", "H 1.699 0.887 -0.416", "H 2.453 0.793 1.198", "H 1.953 -0.698 0.360", "H -1.875 -0.834 0.891", "H 1.477 -0.047 -3.033", "H 0.540 1.102 -2.594", "H -0.638 -3.096 -1.115", "H -0.391 -1.748 -0.386", "H 1.240 -2.058 -1.945", "H 2.750 -1.788 -2.180"], "saddle 2": ["C 1.999 1.778 0.441", "Si 0.165 1.392 0.492", "C -0.651 2.095 -1.039", "C -0.574 2.174 2.026", "N 0.057 -0.362 0.488", "Si -1.341 -1.346 0.931", "F -1.453 -1.189 2.575", "F -0.340 -2.736 0.971", "F -2.628 -2.403 0.743", "F -2.391 -0.094 0.531", "O -1.537 -1.823 -1.610", "O 1.072 -1.063 -2.032", "O 1.702 -3.513 -0.757", "H 2.472 1.357 -0.461", "H 2.168 2.868 0.433", "H 2.519 1.364 1.321", "H -1.726 1.863 -1.064", "H -0.536 3.192 -1.065", "H -0.191 1.685 -1.953", "H -0.102 1.771 2.938", "H -0.411 3.265 2.016", "H -1.657 1.991 2.092", "H 0.911 -0.786 0.856", "H 1.391 -0.296 -2.531", "H 0.994 -3.315 -0.114", "H 0.748 -0.710 -1.155", "H -0.665 -1.655 -2.025", "H 1.688 -2.728 -1.339", "H -1.683 -2.775 -1.707"], "intermediate 2": ["C -1.135 -0.998 -2.335", "Si -0.090 0.327 -1.510", "C -0.579 1.987 -2.235", "C 1.718 -0.009 -1.867", "N -0.396 0.183 0.203", "Si 0.078 1.325 1.506", "F -1.141 2.467 1.268", "F 0.698 2.195 2.835", "F -0.885 0.438 2.641", "F 1.190 2.119 0.509", "O 1.606 0.083 1.990", "O 0.713 -2.233 1.014", "O -1.095 -2.221 3.171", "H -0.996 -0.985 -3.429", "H -2.208 -0.840 -2.132", "H -0.867 -2.004 -1.972", "H -1.641 2.205 -2.031", "H 0.022 2.806 -1.811", "H -0.439 1.990 -3.329", "H 1.912 0.031 -2.952", "H 2.010 -1.010 -1.509", "H 2.366 0.731 -1.375", "H -1.350 -0.142 0.372", "H 0.250 -1.463 0.570", "H 1.826 0.110 2.934", "H 1.432 -0.870 1.752", "H 0.092 -2.470 1.736", "H -2.002 -2.500 2.977", "H -1.087 -1.252 3.011"], "saddle 3": ["C 2.035 1.808 0.464", "Si 0.207 1.399 0.442", "C -0.574 2.115 -1.096", "C -0.589 2.080 1.988", "N 0.137 -0.377 0.343", "Si -1.372 -1.401 0.669", "F -1.365 -1.145 2.333", "F -0.365 -2.789 0.823", "F -2.722 -2.423 0.764", "F -2.388 -0.089 0.364", "O -1.463 -1.784 -1.248", "O 0.868 -1.110 -1.948", "O 1.821 -3.419 -0.804", "H 2.539 1.427 -0.439", "H 2.192 2.899 0.506", "H 2.531 1.362 1.343", "H -1.644 1.870 -1.157", "H -0.469 3.213 -1.097", "H -0.080 1.729 -2.003", "H -0.144 1.630 2.891", "H -0.429 3.171 2.040", "H -1.671 1.888 2.006", "H 0.879 -0.758 0.938", "H 0.980 -0.367 -2.559", "H 1.099 -3.336 -0.152", "H 0.604 -0.679 -0.864", "H -0.580 -1.588 -1.732", "H 1.673 -2.626 -1.367", "H -1.713 -2.701 -1.445"], "intermediate 3": ["C 1.523 0.185 -1.370", "Si 1.583 0.656 0.427", "C 2.605 2.202 0.657", "C 2.188 -0.691 1.556", "N -0.095 1.119 0.964", "Si -1.651 -0.085 0.864", "F -3.032 -1.113 0.892", "F -2.601 1.229 1.412", "F -0.674 -1.357 0.330", "F -1.306 -0.504 2.484", "O -1.899 0.389 -0.800", "O -1.739 -1.325 -2.828", "O -3.312 -2.964 -1.152", "H 1.035 0.974 -1.965", "H 0.979 -0.756 -1.527", "H 2.551 0.064 -1.750", "H 3.652 2.014 0.367", "H 2.599 2.533 1.708", "H 2.225 3.029 0.034", "H 3.247 -0.907 1.340", "H 1.608 -1.617 1.430", "H 2.118 -0.375 2.610", "H -2.602 1.044 -0.900", "H -0.812 -1.598 -2.881", "H -1.767 -0.663 -2.078", "H -0.371 1.962 0.448", "H -0.040 1.428 1.941", "H -2.762 -2.513 -1.829", "H -3.251 -2.360 -0.385"], "saddle 4": ["C 1.068 0.441 2.046", "Si 0.583 1.489 0.573", "C -0.893 2.576 0.953", "C 2.036 2.588 0.112", "N 0.112 0.408 -0.700", "Si -2.227 -1.677 -0.039", "F -1.795 -2.368 -1.533", "F -2.810 -0.382 -0.869", "F -2.543 -0.852 1.402", "F -3.487 -2.703 0.155", "O 1.590 -2.775 -0.737", "O -0.817 -2.317 0.603", "O 0.346 -2.049 -3.218", "H 1.489 1.068 2.850", "H 1.832 -0.301 1.763", "H 0.201 -0.102 2.456", "H -0.645 3.316 1.731", "H -1.749 1.980 1.306", "H -1.212 3.130 0.054", "H 2.308 3.263 0.942", "H 1.796 3.212 -0.765", "H 2.925 1.984 -0.138", "H 0.741 -0.349 -0.958", "H -0.470 -2.079 -2.676", "H 1.334 -2.544 -1.653", "H -0.634 -2.009 1.503", "H 0.757 -2.634 -0.234", "H -0.323 0.792 -1.536", "H 0.488 -1.107 -3.394"], "the products' complex": ["C -2.165 -2.856 0.761", "Si -1.068 -1.502 0.076", "C 0.443 -1.304 1.155", "C -0.607 -1.875 -1.694", "N -1.900 0.056 0.058", "Si 0.502 2.855 0.955", "F -0.144 4.245 1.551", "F -0.433 1.987 2.071", "F 1.863 2.265 1.685", "F 1.495 3.791 -0.050", "O 3.598 0.780 -0.173", "O -0.137 2.079 -0.352", "O 1.680 1.178 -2.177", "H -3.071 -2.983 0.145", "H -1.632 -3.822 0.784", "H -2.484 -2.621 1.791", "H 0.995 -2.257 1.222", "H 1.125 -0.541 0.751", "H 0.163 -1.004 2.178", "H 0.062 -1.102 -2.104", "H -1.505 -1.927 -2.333", "H -0.089 -2.846 -1.761", "H -2.291 0.341 0.958", "H 1.933 1.914 -2.754", "H 3.164 1.242 0.564", "H -0.803 1.333 -0.179", "H 2.969 0.897 -0.921", "H -2.650 0.126 -0.632", "H 0.986 1.550 -1.576"], "saddle 5": ["C -0.492 2.523 0.424", "Si -0.061 1.281 -0.901", "C -1.602 0.743 -1.814", "C 1.183 2.008 -2.089", "N 0.651 -0.098 -0.059", "Si 1.656 -1.319 -0.601", "F 1.205 -2.864 -0.469", "F 1.544 -1.185 -2.222", "F 3.260 -1.238 -0.501", "F -0.296 -1.080 2.625", "O -2.661 -0.038 2.170", "O -1.123 -3.305 1.434", "O 2.008 -1.662 1.725", "H -1.178 2.091 1.170", "H 0.413 2.870 0.951", "H -0.986 3.403 -0.021", "H -1.366 -0.029 -2.564", "H -2.074 1.593 -2.334", "H -2.340 0.320 -1.112", "H 1.434 1.308 -2.900", "H 0.772 2.924 -2.546", "H 2.115 2.278 -1.566", "H -0.836 -2.477 1.897", "H 1.137 -1.492 2.196", "H 2.238 -2.583 1.919", "H 0.336 -0.182 0.912", "H -1.755 -0.410 2.330", "H -0.457 -3.422 0.739", "H -2.725 0.042 1.207"], "intermediate 4": ["C 1.638 1.350 0.875", "Si 1.001 -0.347 1.344", "C -0.789 -0.220 1.877", "C 2.014 -1.005 2.778", "N 1.235 -1.509 0.054", "Si 0.749 -1.579 -1.578", "F 1.546 -0.761 -2.763", "F 1.698 -2.953 -1.911", "F -0.586 -2.419 -2.060", "F -0.226 1.946 -2.567", "O -2.797 2.335 -2.298", "O -2.980 -0.154 -1.169", "O -0.316 -0.122 -1.411", "H 1.065 1.785 0.042", "H 2.698 1.301 0.573", "H 1.563 2.038 1.735", "H -1.208 -1.217 2.096", "H -1.414 0.251 1.104", "H -0.868 0.389 2.793", "H 1.937 -0.332 3.649", "H 3.080 -1.089 2.510", "H 1.663 -2.003 3.091", "H -0.213 0.821 -1.967", "H -2.937 3.072 -1.685", "H -1.809 2.273 -2.413", "H -3.278 -0.101 -0.248", "H -3.042 0.772 -1.517", "H -1.290 -0.255 -1.245", "H 1.867 -2.266 0.312"], "saddle 6": ["C 1.696 1.267 2.626", "Si 0.452 1.460 1.239", "C 1.356 1.575 -0.399", "C -0.534 3.031 1.508", "N -0.721 0.163 1.235", "Si -0.565 -1.509 0.920", "F -2.255 -1.767 0.930", "F 1.132 -1.426 0.825", "F -0.418 -2.625 2.127", "F -0.685 -1.634 -4.147", "O -0.531 -2.169 -0.672", "O -2.482 -2.235 -2.407", "O 1.034 -1.615 -2.427", "H 1.188 1.229 3.604", "H 2.284 0.343 2.511", "H 2.397 2.119 2.640", "H 2.009 2.464 -0.421", "H 1.985 0.688 -0.572", "H 0.642 1.657 -1.236", "H -1.268 3.186 0.700", "H 0.132 3.910 1.531", "H -1.082 2.999 2.464", "H -1.683 0.476 1.348", "H -1.387 -2.249 -1.201", "H 0.284 -1.898 -1.443", "H -2.839 -3.115 -2.601", "H -1.844 -2.028 -3.157", "H 1.364 -0.711 -2.305", "H 0.340 -1.586 -3.219"], "intermediate 5": ["C -2.166 0.041 -0.358", "Si -1.009 0.682 0.964", "C -1.557 0.073 2.647", "C -1.024 2.555 0.948", "N 0.658 0.231 0.617", "Si 1.424 -1.322 0.753", "F -0.071 -2.133 0.681", "F 2.985 -0.590 0.838", "F 1.697 -1.993 2.237", "F 3.148 1.284 -2.702", "O 1.922 -2.232 -0.582", "O 0.396 -1.893 -2.837", "O 0.846 0.726 -2.186", "H -2.155 -1.058 -0.403", "H -3.199 0.366 -0.146", "H -1.887 0.429 -1.351", "H -0.883 0.446 3.436", "H -2.576 0.429 2.876", "H -1.562 -1.027 2.695", "H -0.343 2.966 1.712", "H -0.709 2.946 -0.034", "H -2.036 2.939 1.156", "H -0.521 -2.145 -2.652", "H 2.187 1.038 -2.483", "H 0.767 0.589 -1.203", "H 1.310 0.993 0.811", "H 2.831 -2.039 -0.854", "H 0.626 -0.166 -2.557", "H 0.899 -2.137 -2.021"], "saddle 7": ["C 0.476 -2.868 -0.625", "Si 0.655 -1.404 0.519", "C 2.153 -0.385 0.085", "C 0.762 -1.981 2.293", "N -0.821 -0.381 0.465", "Si -1.750 -0.005 -1.012", "F -0.283 0.274 -1.850", "F -3.210 -0.381 -0.200", "F -2.098 -1.196 -2.100", "F 0.936 3.242 -0.114", "O -2.305 1.530 -1.300", "O -0.122 1.834 1.471", "O -0.515 3.400 -2.272", "H -0.445 -3.431 -0.403", "H 1.332 -3.551 -0.491", "H 0.447 -2.561 -1.681", "H 2.098 -0.007 -0.946", "H 2.262 0.475 0.765", "H 3.059 -1.007 0.180", "H -0.123 -2.573 2.577", "H 0.837 -1.125 2.984", "H 1.654 -2.613 2.438", "H -1.470 -0.717 1.183", "H 0.063 3.394 -1.460", "H -1.664 2.149 -1.722", "H -0.921 2.284 1.789", "H -0.452 0.828 0.991", "H -0.923 4.278 -2.286", "H 0.366 2.499 0.724"], "intermediate 6": ["C -2.070 1.313 -0.819", "Si -0.570 0.331 -1.328", "C -1.041 -1.109 -2.405", "C 0.713 1.415 -2.128", "N 0.160 -0.266 0.238", "Si 1.196 -1.896 0.371", "F -0.210 -2.706 0.121", "F 2.070 -1.337 -0.904", "F 2.041 -3.352 0.283", "F 0.877 0.291 3.408", "O 1.536 2.024 1.599", "O -1.579 -0.164 2.680", "O 1.693 -1.614 1.902", "H -2.806 0.675 -0.303", "H -1.792 2.136 -0.140", "H -2.559 1.750 -1.705", "H -1.476 -0.720 -3.341", "H -0.172 -1.731 -2.668", "H -1.794 -1.748 -1.919", "H 0.300 1.861 -3.048", "H 1.613 0.843 -2.397", "H 1.010 2.237 -1.456", "H -0.592 -0.332 0.946", "H 1.338 1.423 2.370", "H -0.670 0.008 3.051", "H 0.746 0.514 0.586", "H 2.502 2.037 1.530", "H -1.827 -1.036 3.019", "H 1.362 -0.846 2.456"], "saddle 8": ["C 0.778 1.641 -1.935", "Si 0.048 1.411 -0.244", "C 1.153 2.112 1.080", "C -1.695 2.024 -0.066", "N 0.038 -0.392 0.104", "Si -0.942 -1.600 -0.951", "F -2.143 -1.510 0.226", "F -1.315 -3.192 -1.179", "F 0.457 -1.812 -1.847", "F 0.432 -2.986 1.016", "O -1.727 -0.727 -2.128", "O -0.308 -1.483 2.943", "O 2.675 -1.842 0.612", "H 0.136 1.219 -2.721", "H 0.909 2.717 -2.134", "H 1.769 1.162 -1.998", "H 1.235 3.205 0.965", "H 2.168 1.685 1.018", "H 0.751 1.904 2.085", "H -1.702 3.124 -0.133", "H -2.358 1.628 -0.849", "H -2.107 1.743 0.917", "H -0.257 -0.515 1.086", "H -1.242 -1.657 3.127", "H 1.843 -2.386 0.768", "H 1.023 -0.703 0.105", "H -2.618 -0.434 -1.893", "H 3.049 -2.181 -0.213", "H -0.049 -2.153 2.240"], "intermediate 7": ["C -2.721 1.058 0.275", "Si -0.911 1.092 0.698", "C 0.056 2.448 -0.126", "C -0.678 1.167 2.548", "N -0.187 -0.513 0.215", "Si -0.057 -1.133 -1.634", "F -0.920 0.226 -2.173", "F -1.538 -1.957 -1.388", "F 0.059 -1.730 -3.221", "F 2.512 -2.836 0.550", "O 1.478 -0.329 -1.719", "O 3.120 -0.174 0.451", "O 0.765 -2.652 -1.008", "H -3.215 1.949 0.698", "H -3.203 0.168 0.711", "H -2.884 1.048 -0.811", "H -0.075 2.438 -1.217", "H -0.282 3.424 0.260", "H 1.130 2.351 0.099", "H -1.195 0.333 3.051", "H 0.391 1.120 2.817", "H -1.087 2.110 2.947", "H -0.693 -1.247 0.723", "H 1.661 -2.731 -0.205", "H 3.050 -1.132 0.646", "H 0.761 -0.545 0.609", "H 2.602 -0.108 -0.388", "H 1.923 -0.473 -2.564", "H 0.137 -3.371 -0.843"]}, "run_times": ["search by a learned potential (OrbMol-v2) plus a model of solvation (29 atoms): 594 s on 32 vCPUs (AMD EPYC).", "convergence of saddles, with the descents to their ends, by B3LYP-D4 in C-PCM water, in PySCF, 11 runs (29 atoms): 501 to 895 s each on 8 vCPUs (AMD EPYC, Intel Xeon).", "relaxation of the lowest candidates by B3LYP-D4 in C-PCM water, in PySCF, 11 runs (19 to 29 atoms): 49 to 910 s each on 8 vCPUs (AMD EPYC, Intel Xeon).", "vibrations by B3LYP-D4 in C-PCM water, in PySCF, 17 runs (29 atoms): 447 to 1,090 s each on 32 vCPUs (AMD EPYC, Intel Xeon).", "def2-TZVPD single points in PySCF, in four functionals in SMD water, and in ωB97M-V also in C-PCM and a vacuum, 18 runs (29 atoms): 498 to 985 s each on 8 vCPUs (AMD EPYC, Intel Xeon).", "search by a learned potential (OrbMol-v2) plus a model of solvation, 3 runs (10 to 19 atoms): 29 to 221 s each on 16 vCPUs (AMD EPYC, Intel Xeon).", "vibrations by B3LYP-D4 in C-PCM water, in PySCF (19 atoms): 303 s on 16 vCPUs (Intel Xeon).", "relaxation of the lowest candidates by B3LYP-D4 in C-PCM water, in PySCF, 4 runs (2 to 16 atoms): 12 to 149 s each on 4 vCPUs (AMD EPYC, Intel Xeon).", "vibrations by B3LYP-D4 in C-PCM water, in PySCF, 4 runs (2 to 16 atoms): 7 to 258 s each on 4 vCPUs (AMD EPYC, Intel Xeon).", "search by a learned potential (OrbMol-v2) plus a model of solvation, 2 runs (2 to 5 atoms): 11 to 22 s each on 4 vCPUs (AMD EPYC, Intel Xeon).", "def2-TZVPD single points in PySCF, in four functionals in SMD water, and in ωB97M-V also in C-PCM and a vacuum, 5 runs (2 to 19 atoms): 11 to 369 s each on 4 vCPUs (AMD EPYC, Intel Xeon)."]}